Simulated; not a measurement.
{"formula": "Sn4TeSe4", "space_group": "I4/m", "property": "electric field gradients and quadrupole couplings", "method": {"name": "r²SCAN+rVV10", "program": "dft", "known_error": "In our tests on 74 crystals, 83 quadrupole couplings of various elements lay typically 10% from the measured ones, and within 25% four times in five, though small ones can be far off."}, "notes": ["The gradients are for atoms at rest. Vzz is the tensor's principal value of largest size.", "Spin–orbit coupling is left out, which can move the gradients at and beside Sn and Te. In our tests it moved some heavy elements' by next to nothing, and Bi's in Bi₂Se₃ by over half."], "caution": "Some of these results are doubtful; see the notes after them.", "values": {"sites": {"Sn": {"Vzz_1e21_V_per_m2": 3.99, "asymmetry": 0.64}, "Te": {"Vzz_1e21_V_per_m2": -51.9, "asymmetry": 0.0}, "Se": {"Vzz_1e21_V_per_m2": -9.16, "asymmetry": 0.31, "Vzz_axis": "at right angles to c (towards a neighbouring Sn)"}}}, "structure": {"cell": {"a": 9.368, "c": 5.8}, "sites": [["Sn", "8h", 0.0964, 0.3041, 0], ["Te", "2a", 0, 0, 0], ["Se", "8h", 0.1893, 0.6035, 0]], "relaxed_in": "r²SCAN+rVV10", "starting_structure": "a calculated one from the Alexandria database"}, "ground_state": {"method": "r²SCAN+rVV10", "program": "dft", "energy_above_hull_meV_per_atom": 61, "magnetic_order": "none"}, "notes_on_the_results": {"notes": ["By Löwdin's projections, Se's p orbital along the axis of Vzz holds 1.56 electrons, and the two across it 1.45 each on average. These counts move charge from anions to cations, so they compare only between sites with like neighbours, and to about 0.03 electron. In our tests an imbalance of under 0.2 electron followed the gradient poorly.", "At Sn and Te, a coarser mesh of k-points may change the gradient by up to a quarter, or by 0.04 × 10²¹ V/m² where it is small."]}, "run_times": {"this_property": ["r²SCAN+rVV10 single point with electric field gradients, 2 runs (9 atoms): 16 s (768 k-points) and 27 s (2,048 k-points) on 16 vCPUs (AMD EPYC).", "r²SCAN+rVV10 single point (9 atoms, 360 k-points): 14 s on 16 vCPUs (AMD EPYC).", "Together these used 15 vCPU-minutes."]}}